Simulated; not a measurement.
{"step": "Ni(CH2CHCH2)(Cp)* → Ni(CH2CHCH2)* + (Cp)*", "covered_by": "C2H5*, 4 in the cell, or 4.3 a nm²", "abbreviations": {"Cp": "cyclopentadienyl, C5H5"}, "face": "NiAl(110)", "about": "Part of a network of reactions for the thermal atomic layer deposition of NiAl on itself. The slab was cut from the crystal at rev-vdW-DF2's lattice (a = 2.881 Å), and is 6.2 Å thick, with its lowest 50% of atoms held and Al and Ni outermost. In rev-vdW-DF2 it had the lowest surface energy of 8 endings of 5 low-index faces that aren't polar, each in its smallest cell, at chemical potentials midway between those of the film's equilibria with its two neighbouring solids. In rev-vdW-DF2's tests of this slab with Cl, CO and an adatom, a finer k-mesh than the energies' moved an energy of adsorption by up to 0.02 eV (1.2%), a wider cell (where the site was the same) by 0.01 eV (1.1%), and more held layers by 0.04 eV (2.9%), where the percentages are of those energies' mean size.", "method": "Plane-wave PAW DFT in our DFT code. rev-vdW-DF2 made the structures and vibrations, from starts that learned potentials proposed, and r²SCAN+rVV10, optB88-vdW and RPBE are single points on those structures. optB88-vdW is close kin to rev-vdW-DF2, so their agreement shows little. RPBE has no dispersion, so it binds large fragments too weakly, to the slab and to each other. A star marks what is adsorbed. Energies are electronic, with no zero-point energy unless they say so. PET-MAD ran with D3 dispersion. The slab is Al32Ni32, with its lowest 32 atoms held, in a cell of 0.94 nm² by 27.5 Å, with a dipole correction. Its k-mesh is 2×2 shifted for structures and 3×3 for energies, which are extrapolated from a Gaussian smearing of 0.2 eV. Each energy had a search for lower electronic states. rev-vdW-DF2's also tested for a magnet, and the other methods have spin only where it found one. In a bond or a structure the slab's atoms are marked (s) and the layer's (l), and z is from the slab's highest atom under the layer alone. Atoms count as bonded within 1.22 times the sum of their covalent radii plus 0.1 Å, and hollows of different stacking aren't told apart. Wavenumbers are with the slab held still, so by the reduced mass the stretch of a bond to one of its atoms is too low, by up to about half where that atom is much the lighter. The layer is held still too, so the stretch of a heavy atom's bond to one of its light atoms can be several times too low. The layer's copies are spectators, and whatever the equation names is added to them. Every structure has that same count, which stay whole on the slab but are arranged anew, and its energy is taken against the layer alone, as its own search arranged it, which needn't be the lowest way. What is added can squeeze the spectators into the rest of a small cell, which can cost more than on a wide face at this coverage. Only a metal atom that is added, bare or in a complex, may bond to spectators, and not if one of its ligands is their like. Any other bond to one counts as another species, and so as another step. Whether such a layer would form, or last at a process's temperature, isn't tested here. Each reactant and product is at its lowest found, in a cell of its own with the whole layer. But Ni(CH2CHCH2)(Cp)* was sought by landing the free molecule, so a lower form may lie behind a barrier. A path may pass through such a form, and the values still count from the given one.", "the_layer_alone_in_rev-vdW-DF2": {"copies_by_their_bonds": {"C to 1 Al": 4}}, "search": "The learned potential PET-MAD began 32 scans, tried tops in 112 further arrangements of the spectators, and refined the lowest. DFT tried 3 of its lowest paths, and a lower one may exist. Moves between sites, of the spectators too, are taken to be faster than the step.", "known_errors": ["Against 15 barriers of small molecules on Ru, Rh, Ir and NiAl, derived from measurements (three are those of functionals that match molecular beams, one of them RPBE), the mean absolute error was 0.41 eV (46% of the mean size) in rev-vdW-DF2, 0.50 (55%) in r²SCAN+rVV10, 0.35 (39%) in optB88-vdW and 0.16 (18%) in RPBE. On average rev-vdW-DF2 put the 7 from the gas 0.56 eV (77%) too low, the 5 splittings on the surface 0.29 eV (31%) too low and the 3 recombinations 0.28 eV (22%) too high. In rev-vdW-DF2, 29 differences between them of over 0.2 eV (0.87 on average) were 58% off, and 86% had the right sign. So rev-vdW-DF2 missed our pass mark (0.2 eV and 25%, with differences under 50% off and 85% right in sign). RPBE met it. Trends between faces are barely tested. No measured case had a halogen, a precursor or a large ligand, or was on Mo or a silicide.", "In all 26 whole reactions that were checked against tabulated enthalpies (of metal halides, carbonyls and RuO₄), all four methods put the way from the gaseous precursor to the film too far uphill, by a mean 1.6 to 1.9 eV a molecule (47% to 57% of the mean size). Their spread doesn't show this error, and how it's shared among the steps is unknown.", "That check is of clean faces. Among spectators only two values were checked, water's binding among O on Ru and CO's barrier to burning among O on Rh (with 0.44 of a layer, against the measured 0.5), and the mean absolute error was 0.18 eV (20% of the mean size) in rev-vdW-DF2, 0.33 (37%) in r²SCAN+rVV10, 0.18 (21%) in optB88-vdW and 0.27 (30%) in RPBE. These are too few for a pass.", "A lower arrangement may exist. A fragment that is no step's reactant has seldom had such a start.", "Of 161 random states and tops on covered faces, a search twice as long from another seed found one lower by over 0.1 eV for 29 (18%), by 1.12 eV at most, and only a higher one for 25. It found one for 1 of the 2 that had none.", "In 14 random cases with no spin in the narrower cells, VASP's r²SCAN+rVV10 gave the saddles' heights over their two ends within 0.008 eV of this program's on average (1.0% of their mean size), and 0.04 eV at worst."], "outcome": "On the lowest proposed path DFT couldn't converge this step's saddle, so the barrier is only an estimate, which may be too high or too low. The top is no stationary point: DFT relaxed it with its reacting coordinates held where PET-MAD's path was highest, and with springs on any other bond within the adsorbate that was about to part. Its distances from the slab were held too, as a first relaxation slid away from that point or was otherwise unsound. ", "top_above_the_reactants_eV": {"clean": {"rev-vdW-DF2": 1.27, "r²SCAN+rVV10": 1.32, "optB88-vdW": 1.29, "RPBE": 1.77}}, "top_above_the_free_molecule_eV": {"clean": {"rev-vdW-DF2": 0.66, "r²SCAN+rVV10": 0.66, "optB88-vdW": 0.6, "RPBE": 1.95}}, "in_rev-vdW-DF2": {"apart": {"Ni(CH2CHCH2)(Cp)*": "no bond to the slab"}, "at_the_top": {"bonds_to_the_slab_Å": {"C10–Al(s)": [2.52], "C18–Ni(s)": [2.16], "H19–Ni(s)": [1.8]}, "own_bonds_Å": {"Ni1–C2": 2.18, "Ni1–C5": 2.06, "C2–C5": 1.4, "Ni1–C7": 2.08, "C5–C7": 1.41, "Ni1–C10": 2.21, "C10–C12": 1.41, "C12–C14": 1.41, "C14–C16": 1.4, "Ni1–C18": 2.33, "C10–C18": 1.47, "C16–C18": 1.45, "C18–H19": 1.16}, "bader_charge_e": -0.4, "bader_charges_e": {"Ni1": 0.41, "C2": -0.12, "C5": -0.07, "C7": -0.14, "C10": -0.27, "C12": -0.05, "C14": -0.04, "C16": -0.09, "C18": -0.3}, "work_function_eV": {"the_layer_alone": 4.59, "with_it": 3.78}, "wavenumbers_cm-1": "48i 51 76 81 102 123 131 151 156 171 181 196 279 316 372 459 512 593 673 687 703 724 747 782 800 818 858 870 878 885 912 958 969 1019 1025 1049 1090 1152 1203 1230 1268 1307 1384 1403 1424 1455 1500 2292 3018 3030 3051 3071 3096 3113 3119 3121 3157", "to_the_nearest_spectators_Å": ["Ni1–H(l) 2.06", "H8–H(l) 2.22", "Ni1–H(l) 2.40"]}}, "notes": ["On the clean face, the saddle's mode hardly changes the reacting Ni–C distance, so it's mainly another motion, such as a turn, a slide or an approach to the slab.", "In RPBE the reactant lies above the free molecule at this structure, so barriers and rates from that state mean little there."], "run_times": ["a search for a fragment's layers with the learned potential PET-MAD (148 atoms): 3,799 s on 16 vCPUs (AMD EPYC).", "anneals by molecular dynamics, and relaxations with a learned potential, and not DFT (92 atoms): 138 s on one shared H100.", "relaxations with a learned potential, and not DFT (92 atoms): 2 s on one shared H100.", "rev-vdW-DF2 relaxation of a slab in our DFT code, 5 runs (92 atoms): 101 to 314 s each on 16 vCPUs (AMD EPYC, Intel Xeon).", "rev-vdW-DF2 single point on a slab in our DFT code, with a search for lower electronic states, 3 runs (92 atoms): 41 to 423 s each on 16 vCPUs (AMD EPYC, Intel Xeon).", "a search for a fragment's poses with the learned potential PET-MAD (83 atoms): 592 s on 16 vCPUs (AMD EPYC).", "a search for a step's saddles with the learned potential PET-MAD, 2 runs (83 to 111 atoms): 1,768 to 3,142 s each on 16 vCPUs (AMD EPYC, Intel Xeon).", "a search for a fragment's poses among spectators with the learned potential PET-MAD (111 atoms): 492 s on 16 vCPUs (AMD EPYC).", "rev-vdW-DF2 search for a saddle and its ends in our DFT code, with the learned potential PET-MAD choosing the steps, 2 runs (111 atoms): 3,896 to 9,833 s each on 16 vCPUs (AMD EPYC).", "r²SCAN+rVV10 single point on a slab in our DFT code, with a search for lower electronic states, 2 runs (92 to 111 atoms): 189 to 328 s each on 16 vCPUs (AMD EPYC, Intel Xeon).", "optB88-vdW single point on a slab in our DFT code, with a search for lower electronic states, 2 runs (92 to 111 atoms): 46 to 74 s each on 16 vCPUs (AMD EPYC, Intel Xeon).", "RPBE single point on a slab in our DFT code, with a search for lower electronic states, 2 runs (92 to 111 atoms): 35 to 42 s each on 16 vCPUs (AMD EPYC).", "rev-vdW-DF2 relaxation of a held top in our DFT code, with the learned potential PET-MAD choosing the steps, 2 runs (111 atoms): 181 to 352 s each on 16 vCPUs (Intel Xeon).", "rev-vdW-DF2 single point on a slab in our DFT code, with a search for lower electronic states (111 atoms): 170 s on 32 vCPUs (AMD EPYC).", "rev-vdW-DF2 force constants of an adsorbate by finite differences in our DFT code, 4 runs (111 atoms): 521 to 676 s each on 16 vCPUs (AMD EPYC, Intel Xeon)."]}